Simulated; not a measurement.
{"formula": "C2H9FeNO7P2", "space_group": "P-1", "property": "Bader charges", "method": {"name": "r²SCAN+U+rVV10 (U = 2.5 eV on Fe), with Bader's analysis of the density", "program": "our DFT code", "known_error": "In our tests on over 100 crystals, our DFT code's and VASP's mean charges of an element differed by 0.01 e in the median, and by about 0.3 e at most, in perchlorates, where our DFT code's match a calculation with all the electrons."}, "notes": ["Sites are numbered by element in the order of the structure's list, and are given only where an element's atoms differ by 0.05 e or more.", "A Bader charge is not an oxidation state: in a salt it's usually smaller, and in an alloy it also counts how the atoms share the space.", "Our own script averages the atoms' charges, and gives any maximum of the density on a bond between two like atoms of a non-metal or metalloid to those atoms.", "The remaining notes are on the crystal's structure and ground state.", "In our tests on oxides, the gap in r²SCAN with a U missed measured ones by 0.5 eV on average, and was about as often too wide as too narrow.", "r²SCAN+U+rVV10 can choose the wrong magnetic order, or give one to a crystal that really has none."], "structure": {"cell": {"a": 5.504, "b": 7.668, "c": 9.876, "alpha": 71.61, "beta": 82.67, "gamma": 87.3}, "sites": [["N", "2i", 0.2052, 0.146, 0.3655], ["H", "2i", 0.0507, 0.1825, 0.3133], ["H", "2i", 0.125, 0.7977, 0.0589], ["H", "2i", 0.1587, 0.1246, 0.474], ["H", "2i", 0.2331, 0.8425, 0.8409], ["H", "2i", 0.2087, 0.3882, 0.0339], ["H", "2i", 0.2677, 0.1506, 0.0564], ["H", "2i", 0.2915, 0.0331, 0.3446], ["H", "2i", 0.3186, 0.2595, 0.3327], ["H", "2i", 0.4936, 0.3167, 0.9629], ["Fe", "2i", 0.1777, 0.6372, 0.3633], ["C", "2i", 0.1933, 0.3163, 0.843], ["C", "2i", 0.2973, 0.2903, 0.9833], ["P", "2i", 0.2763, 0.544, 0.7122], ["P", "2i", 0.2821, 0.14, 0.7552], ["O", "2i", 0.073, 0.6864, 0.137], ["O", "2i", 0.0978, 0.1586, 0.6487], ["O", "2i", 0.1245, 0.5573, 0.5893], ["O", "2i", 0.2023, 0.6928, 0.7804], ["O", "2i", 0.2357, 0.9514, 0.8805], ["O", "2i", 0.4481, 0.4618, 0.3303], ["O", "2i", 0.4519, 0.8464, 0.3072]], "relaxed_in": "r²SCAN+U+rVV10 (U = 2.5 eV on Fe)", "starting_structure": "a measured one from the Crystallography Open Database"}, "values": {"mean_charges_e": {"N": -1.23, "H": 0.39, "Fe": 1.55, "C": -0.37, "P": 3.64, "O": -1.48}, "charges_of_unlike_sites_e": {"H1": 0.51, "H2": 0.63, "H3": 0.5, "H4": 0.68, "H5": 0.07, "H6": 0.03, "H7": 0.52, "H8": 0.52, "H9": 0.05, "C1": -0.71, "C2": -0.03, "P1": 3.66, "P2": 3.61, "O1": -1.16, "O2": -1.54, "O3": -1.54, "O4": -1.54, "O5": -1.49, "O6": -1.54, "O7": -1.55}, "mean_basin_volumes_Å3": {"N": 15.7, "H": 3.5, "Fe": 10.0, "C": 9.3, "P": 3.5, "O": 15.9}}, "ground_state": {"method": "r²SCAN+U+rVV10", "program": "our DFT code", "energy_above_hull_meV_per_atom": 90, "magnetic_order": "antiferromagnetic"}, "run_times": {"this_property": ["Our DFT code, r²SCAN+U+rVV10 single point with Bader charges (88 atoms, 60 k-points, spin-polarised): 3.5 min on 16 vCPUs (AMD EPYC)."]}}